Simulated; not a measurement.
{"formula": "Ca2Cu3AgSn4", "space_group": "P-4m2", "property": "orbital make-up of the electronic states", "method": {"name": "r²SCAN, with Löwdin's projections of the states", "program": "our DFT code", "known_error": "In our tests on 61 crystals, our DFT code and VASP agreed within 0.05 eV on a centre and 1 point on a share nine times in ten, but another choice of orbitals often changes a share by 10 to 60% of itself, and typically moves a centre by 0.1 eV, or by 0.3 for an early metal's d and 0.7 for a metal's p."}, "notes": ["Our DFT code projects the states on free atoms' orbitals, made orthogonal by Löwdin's method, and our own script averages over energy, so counts and shares are approximate.", "A shell's centre is the mean energy of the middle 80% of its filled states, over all its element's atoms, and its marks are the means around their 10% and 90% points. Its count includes its share of the bonds, so a formally empty shell has one too.", "Energies are from the Fermi level, and states are counted down to −12 eV, or −17 for Sn 5s and Sn 5p. A shell may have gaps between its marks, so its centre is a mean and needn't be a level. Weight in a distant band can pull a mark far out, and the centre too.", "Densities of states are of both spins, and are converged to about 5%, except beside narrow peaks and in dips. Those at the Fermi level are averaged over about 0.1 eV, so beside a steep edge they take in its tail.", "The rest of the states lies in shells that aren't named, such as most elements' outer s, or in no orbital, as between the atoms. Most metals' empty p shells aren't projected on, so their neighbours' counts and shares take in part of that weight.", "The empty d shell of Ca is projected on for the shares, and not for the counts.", "The d shell of Ca is wide enough to take in part of the neighbours' states, so its weight at the Fermi level can be too high.", "These states are calculated without spin–orbit coupling, which would split Sn 5p.", "The remaining notes are on the crystal's structure and ground state.", "r²SCAN puts grey tin, the reference for Sn, about 0.1 eV per atom too far below white tin, the metal (against the real difference in Mehl et al., arXiv:2010.07168). So a metal's formation energy can be about 0.1 eV too high for each Sn atom, as our fit to measured intermetallics also finds, with a wide scatter. That changes its energy above the hull only where elemental Sn is a competing phase."], "structure": {"cell": {"a": 4.457, "c": 10.974}, "sites": [["Ca", "2g", 0, 0.5, 0.2424], ["Cu", "1a", 0, 0, 0], ["Cu", "2g", 0, 0.5, 0.6326], ["Ag", "1b", 0.5, 0.5, 0], ["Sn", "1c", 0.5, 0.5, 0.5], ["Sn", "1d", 0, 0, 0.5], ["Sn", "2g", 0, 0.5, 0.8622]], "relaxed_in": "r²SCAN", "starting_structure": "a calculated one from the Alexandria database"}, "values": {"filled_shells": {"Cu 3d": {"electrons_per_atom": 9.8, "centre_eV": -3.24, "lower_mark_eV": -4.0, "upper_mark_eV": -2.4}, "Ag 4d": {"electrons_per_atom": 9.8, "centre_eV": -5.37, "lower_mark_eV": -5.9, "upper_mark_eV": -4.2}, "Sn 5s": {"electrons_per_atom": 1.6, "centre_eV": -7.45, "lower_mark_eV": -9.7, "upper_mark_eV": -2.3}, "Sn 5p": {"electrons_per_atom": 3.4, "centre_eV": -2.75, "lower_mark_eV": -6.1, "upper_mark_eV": -0.5}}, "states_at_the_fermi_level_per_eV_per_atom": 0.36, "mean_states_per_eV_per_atom_in_ranges_from_the_fermi_level": {"−1.5 to 0 eV": 0.46, "−0.3 to 0 eV": 0.4, "0 to 0.3 eV": 0.35, "0 to 1.5 eV": 0.28}, "shares_at_the_fermi_level_percent": {"Sn 5p": 55, "Ca 3d": 16, "Cu 3d": 9, "Sn 5s": 7, "Ag 4d": 2, "the rest": 10}, "states_at_the_fermi_level_per_eV_per_atom_of_its_element": {"Ca 3d": 0.28, "Cu 3d": 0.11, "Ag 4d": 0.085, "Sn 5s": 0.064, "Sn 5p": 0.5}}, "ground_state": {"method": "r²SCAN", "program": "our DFT code", "energy_above_hull_meV_per_atom": 42, "magnetic_order": "none"}, "notes_on_the_results": {"notes": ["Within 1.5 eV of the Fermi level the density of states, per eV and atom and averaged over about 0.1 eV, is highest (0.51) at −0.95 eV. Within 1.5 eV of the Fermi level it is lowest (0.13) at +1.20 eV."]}, "run_times": {"this_property": ["Our DFT code, r²SCAN single point with density of states, 2 runs (10 atoms, 256 k-points, 1,350-point k-mesh for the density of states): 34 to 42 s each on 16 vCPUs (AMD EPYC).", "Of these, the runs added for the analysis of the shells (methods run: r²SCAN) used 9.1 vCPU-minutes.", "Of these, the runs added for the analysis of the Fermi level (methods run: r²SCAN) used 11 vCPU-minutes.", "A calculation may also rest on runs that weren't added for it."]}}